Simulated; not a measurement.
{"formula": "Ni2Ge", "space_group": "P-1", "property": "band gap", "method": {"name": "HSE06, without phonons or spin–orbit coupling", "program": "dft", "known_error": "In our tests HSE06 closed several narrow gaps, of up to 0.3 eV, and an optical one of 0.75 eV. A zero can also be false where the real crystal has a lower symmetry."}, "caution": "The crystal's structure or ground state is in some doubt; see the notes after the results.", "values": {"band_gap_eV": 0.0}, "structure": {"cell": {"a": 4.037, "b": 4.582, "c": 4.672, "alpha": 63.52, "beta": 76.05, "gamma": 64.76}, "sites": [["Ni", "2i", 0.0648, 0.2199, 0.2311], ["Ni", "2i", 0.3903, 0.6003, 0.2198], ["Ge", "2i", 0.2628, 0.1351, 0.7218]], "relaxed_in": "r²SCAN", "starting_structure": "a calculated one from the Alexandria database"}, "ground_state": {"method": "r²SCAN", "program": "dft", "energy_above_hull_meV_per_atom": 94, "band_gap_eV": 0.0, "magnetic_order": "none"}, "notes_on_the_results": {"notes": ["The remaining notes are on the crystal's structure and ground state.", "Another structure of this formula, one from the Materials Project in space group Pnma, lies 92 meV per atom below the crystal."]}, "run_times": {"this_property": ["HSE06 single point with band energies (6 atoms, 210 k-points, bands at 11 k-points): 26 s on 16 vCPUs (Intel Xeon)."]}}